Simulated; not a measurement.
{"formula": "Ba2InIrO6", "space_group": "Fm-3m", "property": "plasma frequency and Fermi velocity", "method": {"name": "r²SCAN", "program": "The DFT code and BoltzTraP2 26.3.1", "known_error": "In our tests on 28 metals, its plasma frequencies missed the measured ones by 13% in the median and were mostly too high, most of all in the magnets Fe and FeSn, at 1.7 and 2.6 times the measured."}, "notes": ["BoltzTraP2 interpolated the bands from 5984 irreducible k-points. The sums over the Fermi surface are at 300 K, without spin–orbit coupling. The plasma frequency is Drude's, unscreened. All electrons are taken to have one mean free path λ, which isn't calculated. Correlations that make electrons heavier are left out.", "These are the figures of the magnetic order that is given, and can change much with that order.", "The remaining notes are on the crystal's structure and ground state.", "Without a U, r²SCAN can turn an insulating oxide or halide with moments into a metal.", "The magnetic orders were compared without spin–orbit coupling, which is strong on Ir, and can change which is lowest.", "r²SCAN can give a metal moments that are too large, or that the real one lacks, and can choose the wrong order."], "caution": "The crystal's structure or ground state is in some doubt; see the notes after the results.", "values": {"plasma_frequency_eV": 1.09, "rms_fermi_velocity_1e5_m_per_s": 1.4, "resistivity_times_mean_free_path_1e-16_ohm_m2": 68.8, "spin_polarisation_of_current_percent": -100}, "structure": {"cell": {"a": 8.226}, "sites": [["Ba", "8c", 0.25, 0.25, 0.25], ["In", "4a", 0, 0, 0], ["Ir", "4b", 0.5, 0.5, 0.5], ["O", "24e", 0.2601, 0, 0]], "relaxed_in": "r²SCAN", "starting_structure": "a calculated one from the Alexandria database"}, "ground_state": {"method": "r²SCAN", "program": "dft", "energy_above_hull_meV_per_atom": 0, "magnetic_order": "ferromagnetic", "kind_of_order_is_decided_in_this_method": false}, "notes_on_the_results": {"notes": ["The mean plasma frequency is 0.00 eV for the majority spin and 1.09 eV for the minority spin, which add in squares. In these sums the two spins have 0.00 and 0.32 states per eV and atom. With one relaxation time, the current's spin polarisation is 100%, in favour of the minority spin.", "The remaining notes are on the crystal's structure and ground state.", "Learned potentials relaxed some other structures of this formula and put them higher, and DFT didn't calculate them, so one may still be lower.", "The magnetic order is undecided, since the lowest states are too close to rank with confidence.", "The Ir ions lie on a symmetry axis and, by a rough count from the net moment, may have their d level partly filled. Uniform strains that split it led to no clearly lower state, but no run started from a Jahn–Teller distortion that alternates from ion to ion. So r²SCAN could have missed a gap that needs such a distortion, or an order of the orbitals or charges.", "Spin–orbit coupling takes the ground state's density of states at the Fermi level from 0.41 to 0.22 per eV per atom.", "By the formula's charges, its Ir has four 5d electrons, and in an octahedron spin–orbit coupling usually leaves such an ion with no moment (J = 0). So the real crystal may well have no moments on Ir, and no order of them. In our tests K₂OsBr₆ and Ba₂YIrO₆ kept their moments even with the coupling, though both are really non-magnetic (Warzanowski et al., doi:10.1103/PhysRevB.108.125120, 2023; and Hammerath et al., arXiv:1707.06027, 2017)."]}, "run_times": {"this_property": ["r²SCAN single point with band energies (10 atoms, 9×9×9 k-mesh, bands at 29 k-points, spin-polarised): 18 s on 4 vCPUs (AMD EPYC).", "r²SCAN single point with band energies, 18 runs (10 atoms, 9×9×9 k-mesh, spin-polarised): from 8 s (bands at 72 k-points) to 37 s (bands at 1,084 k-points) on 16 vCPUs (AMD EPYC), summing to 7.0 min.", "BoltzTraP2, band interpolation and Boltzmann transport, 6 runs (10 atoms, 3 bands): from 3 s (145 irreducible k-points) to 60 s (2,168 irreducible k-points) on 4 vCPUs, summing to 86 s.", "BoltzTraP2, band interpolation and Boltzmann transport (10 atoms, 3 bands, 5,984 irreducible k-points): 6.5 min on 32 vCPUs (Intel Xeon).", "Together these used 5.5 vCPU-hours."]}}